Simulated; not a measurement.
{"formula": "Cs2NaCrF6", "space_group": "R-3m", "property": "surface energy and band edges", "of": {"face": "(1 0 -1 1)", "terminations": ["Cs, with F (out of 3 F) at 0.27 Å and NaF2 at 1.44 Å beneath it as cut", "Cs, with F at 0.13 Å, 2 F (out of 3 F) at 0.53 Å and Cr at 1.50 Å beneath it as cut"]}, "method": {"name": "r²SCAN+U (U = 1 eV on Cr) on a slab", "program": "dft"}, "notes": ["The cut isn't flat, but goes round some atoms.", "The cut breaks 28.2 Cs–F (3.11 to 3.32 Å) and 4.7 Na–F (2.25 Å) bonds per nm², for the two new faces together.", "The slab's two sides differ, so its energy and stress are their means, and any pair of numbers is in the order of the terminations.", "With a U, the d or f electrons at a face may have several states, and no other was sought.", "The slab is bare and stoichiometric. A learned potential (PET-OMat) chose its cut.", "The remaining notes are on the crystal's structure and ground state.", "In our tests on five chlorides and bromides, the gap in r²SCAN with a U was up to 1.5 eV too narrow. We have tested no fluoride, whose gap may be several eV too narrow.", "r²SCAN+U can choose the wrong magnetic order, or give one to a crystal that really has none."], "caution": "Some of these results are doubtful; see the notes after them.", "structure": {"cell": {"a": 6.232, "c": 30.254}, "sites": [["Cs", "6c", 0, 0, 0.1279], ["Cs", "6c", 0, 0, 0.2822], ["Na", "6c", 0, 0, 0.4033], ["Cr", "3a", 0, 0, 0], ["Cr", "3b", 0, 0, 0.5], ["F", "18h", 0.142, 0.858, 0.4617], ["F", "18h", 0.1471, 0.8529, 0.0362]], "relaxed_in": "r²SCAN+U (U = 1 eV on Cr)", "starting_structure": "a measured one from the Crystallography Open Database", "slab": {"atoms": 60, "thickness_A": 15.9, "surface_cell": {"a": 6.23, "b": 10.71, "gamma": 106.9}}}, "values": {"mean_surface_energy_J_per_m2": null, "ionisation_energy_eV": null, "electron_affinity_eV": null}, "ground_state": {"method": "r²SCAN+U", "program": "dft", "energy_above_hull_meV_per_atom": 0, "magnetic_order": "ferromagnetic", "kind_of_order_is_decided_in_this_method": false}, "notes_on_the_results": {"notes": ["As cut, the slab has an electric field inside, from a polar cut or from charge that passes between its sides, and it wasn't relaxed. Another termination of this face needn't have one. Such a field tilts a slab's levels, and makes its energy depend on its thickness. So its figures are unreliable, and none is given as a value.", "The remaining notes are on the crystal's structure and ground state.", "The magnetic order is undecided, since the lowest states are too close to rank with confidence."], "on_the_method": {"known_error": "None applies, since it gives no value."}}, "run_times": {"this_property": ["The learned potential PET-OMat, first guess at the structure, which DFT may not use (20 atoms): 9 s on 4 vCPUs (AMD EPYC).", "The learned potential PET-OMat, screening and relaxations of candidate slabs, 5 runs: from 87 s (at most 96 atoms, 1 face) to 5.7 min (at most 96 atoms, 12 faces) on 16 vCPUs (AMD EPYC), summing to 19 min.", "r²SCAN+U relaxation in a fixed cell, 3 runs (spin-polarised, cell with vacuum): from 59 s (60 atoms, 6 k-points, 4 steps) to 2.0 min (80 atoms, 4 k-points, 5 steps) on 16 vCPUs (AMD EPYC), summing to 4.8 min.", "r²SCAN+U single point, 3 runs (spin-polarised): from 28 s (40 atoms, 24 k-points) to 93 s (80 atoms, 4 k-points, cell with vacuum) on 16 vCPUs (AMD EPYC), summing to 3.0 min.", "r²SCAN+U single point, 2 runs (20 atoms, spin-polarised): 16 s (32 k-points) and 42 s (40 k-points) on 4 vCPUs (Intel Xeon).", "r²SCAN+U single point (80 atoms, 8 k-points, spin-polarised, cell with vacuum): 6 s on one H100 GPU.", "r²SCAN+U relaxation in a fixed cell, 3 runs (spin-polarised, cell with vacuum): from 91 s (80 atoms, 6 k-points, 3 steps) to 4.5 min (120 atoms, 6 k-points, 5 steps) on 16 vCPUs (AMD EPYC), summing to 8.3 min.", "r²SCAN+U single point, 10 runs (spin-polarised): from 29 s (60 atoms, 4 k-points, cell with vacuum) to 12 min (60 atoms, 81 k-points, cell with vacuum) on 16 vCPUs (AMD EPYC), summing to 30 min.", "r²SCAN+U single point (20 atoms, 40 k-points, spin-polarised): 33 s on 4 vCPUs (AMD EPYC).", "r²SCAN+U single point with band energies, 3 runs (bands at 14 k-points, spin-polarised, cell with vacuum): from 2.7 min (80 atoms, 8 k-points) to 6.7 min (120 atoms, 8 k-points) on 16 vCPUs (AMD EPYC), summing to 15 min.", "r²SCAN+U single point with band energies (20 atoms, 25 k-points, bands at 1 k-point, spin-polarised): 15 s on 4 vCPUs (AMD EPYC).", "HSE06 single point with band energies (20 atoms, 25 k-points, bands at 4 k-points, spin-polarised): 39 s on 16 vCPUs (AMD EPYC).", "HSE06 single point, 3 runs (4 k-points, spin-polarised, cell with vacuum): from 2.2 min (60 atoms) to 8.3 min (80 atoms) on 16 vCPUs (AMD EPYC), summing to 15 min.", "Together these used 25 vCPU-hours and 6 s of an H100.", "These runs were for 4 cuts of its faces together."]}}